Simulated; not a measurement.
{"formula": "Sr2VO(AsO4)2", "space_group": "Cc", "property": "surface energy and band edges", "of": {"face": "(0 1 0)", "termination": "2 O, with Sr at 0.40 Å and As at 0.93 Å beneath it as cut"}, "method": {"name": "r²SCAN+U (U = 1 eV on V) on a slab, with HSE06 for the band edges that are marked so", "program": "dft", "known_error": "Magnets with a gap are untested, and on ten faces of other crystals ionisation energies were on average 0.8 eV too low in r²SCAN and 0.4 eV off in HSE06, and up to 1.7 and 1.1 too low. No slab in those tests had a U."}, "notes": ["The slab was started in the crystal's magnetic order, and no other was tried at the face.", "The band edges are the crystal's own, and leave out the face's states in the gap.", "The moments are sizes, for each element's outermost atoms, however deep those lie. Each is within a sphere whose radius is about 0.4 of its atom's shortest bond, so a change in that bond at the face changes the value by that alone.", "The cut breaks 26.8 Sr–O (2.61 to 2.77 Å) bonds per nm², for the two new faces together.", "In the slab's middle, the orbitals that have a U started from the crystal's own filling. Near its faces they went on from a thinner slab's, which had started from that too. The free atoms were slightly shaken. The outer ions' other fillings weren't searched, and one may lie lower.", "The slab is bare and stoichiometric. A learned potential (PET-OMat) chose its cut and starting positions, from which r²SCAN+U relaxed it, with its middle held. A reconstruction may have been missed.", "The remaining notes are on the crystal's structure and ground state.", "r²SCAN+U can choose the wrong magnetic order, or give one to a crystal that really has none.", "A U can give moments to a compound with one d electron that really has none, as it does the metal SrVO₃, and VO₂, whose ions really pair."], "caution": "Some of these results are doubtful; see the notes after them.", "structure": {"cell": {"a": 7.52, "b": 16.302, "c": 6.883, "beta": 120.27}, "sites": [["Sr", "4a", 0, 0.0447, 0], ["Sr", "4a", 0.0018, 0.3756, 0.4964], ["V", "4a", 0.2239, 0.2447, 0.2221], ["As", "4a", 0.0022, 0.4224, 0], ["As", "4a", 0.002, 0.1623, 0.5014], ["O", "4a", 0.1134, 0.1023, 0.7305], ["O", "4a", 0.1415, 0.3606, 0.2302], ["O", "4a", 0.172, 0.2258, 0.48], ["O", "4a", 0.1715, 0.4812, 0.9773], ["O", "4a", 0.3292, 0.0219, 0.5242], ["O", "4a", 0.3383, 0.2702, 0.0203], ["O", "4a", 0.37, 0.1386, 0.2675], ["O", "4a", 0.3865, 0.3983, 0.774], ["O", "4a", 0.5036, 0.2871, 0.5095]], "relaxed_in": "r²SCAN+U (U = 1 eV on V)", "starting_structure": "a calculated one from the Materials Project", "slab": {"atoms": 84, "thickness_A": 24.5, "surface_cell": {"a": 6.88, "b": 7.19, "gamma": 115.5}}}, "values": {"surface_energy_J_per_m2": 0.86, "ionisation_energy_eV": 5.77, "electron_affinity_eV": 4.14, "ionisation_energy_hse06_eV": 6.92, "electron_affinity_hse06_eV": 3.68, "gap_at_face_eV": 1.42, "empty_surface_states_below_conduction_bottom_eV": 0.21, "tensile_surface_stress_averaged_over_directions_N_per_m": 0.8, "outer_atoms_move_out_from_slab_middle_A": {"O": {"least": -0.26, "greatest": 0.1}}, "moment_within_spheres_of_topmost_atoms_μB": {"V": 0.74}, "their_moment_within_spheres_in_the_crystal_μB": {"V": 0.74}}, "ground_state": {"method": "r²SCAN+U", "program": "dft", "energy_above_hull_meV_per_atom": 0, "magnetic_order": "ferromagnetic", "kind_of_order_is_decided_in_this_method": false}, "notes_on_the_results": {"notes": ["Those differ slightly, which adds to the error of any difference between the runs, and can by itself fail a check.", "In HSE06 the crystal and the slab may have their open shells in different states, so its band edges are less sure.", "The remaining notes are on the crystal's structure and ground state.", "The magnetic order is undecided, since the lowest states are too close to rank with confidence.", "The gap depends on the order: in r²SCAN+U and on the same k-points, another state, with opposed spins and no net moment, has a gap that is 0.09 eV wider."]}, "run_times": {"this_property": ["The learned potential PET-OMat, first guess at the structure, which DFT may not use (28 atoms): 15 s on 4 vCPUs (AMD EPYC).", "The learned potential PET-OMat, screening and relaxations of candidate slabs, 5 runs: from 89 s (at most 96 atoms, 1 face) to 8.1 min (at most 200 atoms, 7 faces) on 16 vCPUs, summing to 21 min.", "r²SCAN+U single point, 21 runs (spin-polarised): from 9 s (28 atoms, 3×3×3 k-mesh) to 13 min (84 atoms, 56 k-points, cell with vacuum) on 16 vCPUs, summing to 1.7 h.", "r²SCAN+U single point (168 atoms, 32 k-points, spin-polarised, cell with vacuum): 26 min on 32 vCPUs (Intel Xeon).", "r²SCAN+U relaxation in a fixed cell, 9 runs (spin-polarised): from 37 s (28 atoms, 45 k-points, 7 steps) to 54 min (168 atoms, 8 k-points, cell with vacuum, 7 steps) on 16 vCPUs, summing to 74 min.", "r²SCAN+U single point with band energies, 3 runs (spin-polarised): from 11 s (28 atoms, 3×3×3 k-mesh, bands at 1 k-point) to 9.0 min (168 atoms, 8 k-points, bands at 17 k-points, cell with vacuum) on 16 vCPUs, summing to 12 min.", "HSE06 single point with band energies (28 atoms, 3×3×3 k-mesh, bands at 2 k-points, spin-polarised): 61 s on 16 vCPUs (AMD EPYC).", "HSE06 single point (112 atoms, 3 k-points, spin-polarised, cell with vacuum): 4.4 h on 32 vCPUs (Intel Xeon).", "HSE06 single point (56 atoms, 4 k-points, spin-polarised, cell with vacuum): 49 min on 16 vCPUs (Intel Xeon).", "r²SCAN+U single point (84 atoms, 56 k-points, spin-polarised, cell with vacuum): 34 min on 32 vCPUs (Intel Xeon).", "Together these used 241 vCPU-hours.", "These runs were for 5 cuts of its faces together."]}}